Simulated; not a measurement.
{"formula": "Ca4BiSbS", "space_group": "I4mm", "property": "effective masses", "method": {"name": "r²SCAN+rVV10 without spin–orbit coupling or phonons, as the bare bands' conductivity masses, averaged over each edge's carriers at 300 K", "program": "The DFT code and BoltzTraP2 26.3.1", "known_error": "Without spin–orbit coupling, masses in compounds of Tl, Pb, Bi, Po or At can be far off, and in our tests on two lead chalcogenides were about four times the measured ones or more."}, "notes": ["A carrier's mass is the harmonic mean over directions.", "The distance to the next band is the least at one k-point, among the states within 0.1 eV of the edge.", "Spin–orbit coupling on its heavy atoms can change the masses markedly.", "Coordinates of k are in the reciprocal axes of the conventional cell.", "The remaining notes are on the crystal's structure and ground state.", "Without spin–orbit coupling, the gap in r²SCAN+rVV10 of a compound of Pb, Bi or Po can be far wider than the real one, as it is in PbTe and Bi₂Te₃.", "With spin–orbit coupling a gap in r²SCAN+rVV10 is usually too narrow, so it needn't be nearer the real one than the gap without."], "structure": {"cell": {"a": 5.139, "c": 16.438}, "sites": [["Ca", "2a", 0, 0, 0], ["Ca", "2a", 0, 0, 0.3494], ["Ca", "4b", 0, 0.5, 0.1721], ["Bi", "2a", 0, 0, 0.8096], ["Sb", "2a", 0, 0, 0.539], ["S", "2a", 0, 0, 0.1741]], "relaxed_in": "r²SCAN+rVV10", "starting_structure": "a calculated one from the Open Quantum Materials Database"}, "values": {"electron_mass_mₑ": 0.37, "electron_masses_by_direction_mₑ": {"in the ab plane": 0.28, "along c": 1.1}, "electron_density_of_states_mass_mₑ": 0.42, "effective_density_of_conduction_states_at_300_K_per_cm3": 6.7e+18, "conduction_bottom_at": "zone-boundary point k = (0, 0, 1)", "distance_to_the_next_conduction_band_eV": 0.06, "hole_mass_mₑ": 0.4, "hole_masses_by_direction_mₑ": {"in the ab plane": 0.82, "along c": 0.2}, "hole_density_of_states_mass_mₑ": 0.49, "effective_density_of_valence_states_at_300_K_per_cm3": 8.6e+18, "valence_top_at": "Γ", "distance_to_the_next_valence_band_eV": 0.15}, "ground_state": {"method": "r²SCAN+rVV10", "program": "dft", "energy_above_hull_meV_per_atom": 81, "magnetic_order": "none"}, "run_times": {"this_property": ["r²SCAN+rVV10 single point with band energies, 2 runs (7 atoms, 75 k-points): 14 s (bands at 30 k-points) and 20 s (bands at 56 k-points) on 4 vCPUs (AMD EPYC).", "r²SCAN+rVV10 single point with band energies, 4 runs (7 atoms, 75 k-points): from 9 s (bands at 142 k-points) to 18 s (bands at 320 k-points) on 16 vCPUs (AMD EPYC), summing to 51 s.", "BoltzTraP2, band interpolation and Boltzmann transport (7 atoms, 6 bands, 309 irreducible k-points): 11 s on 4 vCPUs (AMD EPYC).", "Together these used 17 vCPU-minutes."]}}